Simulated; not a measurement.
{"formula": "PF5", "space_group": "P6_3/mmc", "property": "band gap", "method": {"name": "HSE06, without phonons or spin–orbit coupling, but for the values that name the coupling", "program": "dft", "known_error": "In our tests on crystals of molecules or rare-gas atoms, HSE06's gap was 2 to 4.6 eV narrower than our G₀W₀'s and 3.8 narrower than one measured band gap, though 0.3 above one edge of absorption."}, "caution": "The crystal's structure or ground state is in some doubt; see the notes after the results.", "values": {"band_gap_eV": 10.11, "gap_type": "direct", "valence_top_at": "Γ", "conduction_bottom_at": "Γ", "least_direct_gap_eV": 10.11, "band_gap_with_spin_orbit_eV": 10.09}, "structure": {"cell": {"a": 5.397, "c": 5.934}, "sites": [["P", "2c", "1/3", "2/3", 0.25], ["F", "4f", "1/3", "2/3", 0.5186], ["F", "6h", 0.169, 0.338, 0.25]], "relaxed_in": "r²SCAN+rVV10", "starting_structure": "a calculated one from the Materials Project"}, "ground_state": {"method": "r²SCAN+rVV10", "program": "dft", "energy_above_hull_meV_per_atom": 0, "band_gap_eV": 8.51, "magnetic_order": "none"}, "notes_on_the_results": {"notes": ["The gap with spin–orbit coupling is HSE06's, less the 0.02 eV that the coupling takes from the gap in r²SCAN on this structure.", "The remaining notes are on the crystal's structure and ground state.", "Learned potentials relaxed some other structures of this formula and put them higher, and DFT didn't calculate them, so one may still be lower."]}, "run_times": {"this_property": ["HSE06 single point with band energies (12 atoms, 4×4×4 k-mesh, bands at 2 k-points): 12 s on 16 vCPUs (AMD EPYC).", "r²SCAN single point, 2 runs (12 atoms): 6 s (100 k-points) and 9 s (7×7×7 k-mesh) on 4 vCPUs (AMD EPYC).", "r²SCAN single point with band energies, 2 runs (12 atoms, 100 k-points): 6 s (bands at 3 k-points) and 9 s (bands at 58 k-points) on 4 vCPUs (AMD EPYC).", "r²SCAN+SOC single point with band energies (12 atoms, 100 k-points, with a search for the band edges over many further k-points): 6 s on 16 vCPUs (AMD EPYC).", "Together these used 6.8 vCPU-minutes.", "Of these, the runs added for a study of the band edges with spin–orbit coupling (methods run: r²SCAN, r²SCAN+SOC) used 3.6 vCPU-minutes.", "A calculation may also rest on runs that weren't added for it."]}}